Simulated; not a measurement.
{"formula": "Li2CeSnS4", "space_group": "P2/m", "property": "band gap", "method": {"name": "HSE06, without phonons or spin–orbit coupling", "program": "dft", "known_error": "In our tests HSE06 left no gap in two magnets that are measured to have one of about 1 eV or more."}, "notes": ["The calculation keeps the crystal's symmetry, so it could miss a gap that needs orbitals or charges to order, or atoms to pair.", "The remaining notes are on the crystal's structure and ground state.", "r²SCAN leaves the 4f electron of trivalent Ce at the Fermi level, which can make an insulator a metal. A partly filled 4f shell has several states in r²SCAN, and a calculation can end in one that is up to 0.1 eV per atom above the lowest.", "r²SCAN can give a metal moments that are too large, or that the real one lacks, and can choose the wrong order."], "caution": "Some of these results are doubtful; see the notes after them.", "structure": {"cell": {"a": 6.599, "b": 3.942, "c": 6.925, "beta": 110.49}, "sites": [["Li", "1a", 0, 0, 0], ["Li", "1f", 0, 0.5, 0.5], ["Ce", "1e", 0.5, 0.5, 0], ["Sn", "1g", 0.5, 0, 0.5], ["S", "2m", 0.2444, 0, 0.7408], ["S", "2n", 0.2432, 0.5, 0.2487]], "relaxed_in": "r²SCAN", "starting_structure": "a calculated one from the Alexandria database"}, "values": {"band_gap_eV": 0.0, "sizes_of_the_largest_moments_within_atomic_spheres_μB": {"Ce": 0.98}}, "ground_state": {"method": "r²SCAN", "program": "dft", "energy_above_hull_meV_per_atom": 79, "band_gap_eV": 0.0, "band_gap_with_spin_orbit_eV": 0.0, "magnetic_order": "ferromagnetic", "kind_of_order_is_decided_in_this_method": false}, "notes_on_the_results": {"notes": ["Neither spin has a gap at the Fermi level in HSE06.", "HSE06's state is the lower of two that were found with the d or f orbitals filled differently, by 20 meV per atom.", "The remaining notes are on the crystal's structure and ground state.", "The magnetic order is undecided, since the lowest states are too close to rank with confidence."]}, "run_times": {"this_property": ["HSE06 single point with band energies, 2 runs (8 atoms, 96 k-points, bands at 7 k-points, spin-polarised): 5.8 to 11 min each on 16 vCPUs (Intel Xeon).", "PBEsol+U single point, 2 runs (8 atoms, 18 k-points, spin-polarised): 10 to 15 s each on 4 vCPUs (Intel Xeon).", "PBEsol+U search for the lowest filling of the orbitals (8 atoms, 18 k-points, spin-polarised, light settings): 16 s on 4 vCPUs (Intel Xeon).", "Together these used 4.6 vCPU-hours."]}}